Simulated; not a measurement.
{"formula": "CaZnGa", "space_group": "P6_3/mmc", "property": "Bader charges", "method": {"name": "r²SCAN, with Bader's analysis of the density", "program": "our DFT code", "known_error": "In our tests on over 100 crystals, our DFT code's and VASP's mean charges of an element differed by 0.01 e in the median, and by about 0.3 e at most, in perchlorates, where our DFT code's match a calculation with all the electrons."}, "notes": ["A Bader charge is not an oxidation state: in a salt it's usually smaller, and in an alloy it also counts how the atoms share the space.", "Our own script averages the atoms' charges, and gives any maximum of the density on a bond between two like atoms of a non-metal or metalloid to those atoms.", "Electrons between the atoms, as in an electride, count as an atom's unless the density has a maximum there."], "caution": "The crystal's structure or ground state is in some doubt; see the notes after the results.", "values": {"mean_charges_e": {"Ca": 1.36, "Zn": -0.54, "Ga": -0.83}, "mean_basin_volumes_Å3": {"Ca": 14.2, "Zn": 22.7, "Ga": 26.7}}, "structure": {"cell": {"a": 4.452, "c": 7.403}, "sites": [["Ca", "2a", 0, 0, 0], ["Zn", "2c", "1/3", "2/3", 0.25], ["Ga", "2d", "1/3", "2/3", 0.75]], "relaxed_in": "r²SCAN", "starting_structure": "a calculated one from the Alexandria database"}, "ground_state": {"method": "r²SCAN", "program": "our DFT code", "energy_above_hull_meV_per_atom": 27, "magnetic_order": "none"}, "notes_on_the_results": {"notes": ["The remaining notes are on the crystal's structure and ground state.", "The crystal lies 27 meV per atom above another structure of this formula, one from our own calculations in space group Imm2."]}, "run_times": {"this_property": ["Our DFT code, r²SCAN single point with Bader charges (6 atoms, 847 k-points): 14 s on 4 vCPUs (Intel Xeon)."]}}